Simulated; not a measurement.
{"formula": "Fe3Ga", "space_group": "Fm-3m", "property": "pair of antisites", "of": {"defect": "Fe and Ga on each other's sites", "charge": 0}, "method": {"name": "r²SCAN supercell, relaxed in a fixed cell", "program": "dft", "known_error": "It wasn't checked against measurement; in our tests larger cells changed it by up to 0.52 eV, and may change it by more where the two atoms aren't neighbours or leave their sites."}, "notes": ["An element's sites are numbered in the order in which the structure lists them.", "The remaining notes are on the crystal's structure and ground state.", "A real form can lie above another if it is made at high pressure or temperature. DFT can also misrank two forms, as r²SCAN puts rutile above anatase, and hcp Co above bcc.", "r²SCAN puts the magnetic metals Cr, Fe and Co too low in energy beside many of their compounds, so one that has been made can seem unstable, most of all where that element is among its competing phases.", "r²SCAN can give a metal moments that are too large, or that the real one lacks, and can choose the wrong order."], "structure": {"cell": {"a": 5.794}, "sites": [["Fe", "4a", 0, 0, 0], ["Fe", "8c", 0.25, 0.25, 0.25], ["Ga", "4b", 0.5, 0.5, 0.5]], "relaxed_in": "r²SCAN", "starting_structure": "a calculated one from the Materials Project"}, "values": {"energy_to_exchange_two_nearby_atoms_eV": null}, "ground_state": {"method": "r²SCAN", "program": "dft", "energy_above_hull_meV_per_atom": 65, "magnetic_order": "ferromagnetic"}, "notes_on_the_results": {"notes": ["Its energy isn't settled. The crystal itself has a lower form, into which the defect lets it relax. With both atoms back on their own sites, the supercell of 64 atoms relaxes to 8 meV per atom under the crystal, or 0.49 eV in all. There Fe has moved furthest, by 0.35 Å, and to within 0.1 Å the space group is I4mm. In a metal, so small a gain may come from the sampling of k-points. In a supercell of 64 atoms that repeats every 10.0 Å, the calculation gave 0.02 eV for the exchange of Fe1–Ga (2.90 Å). The swap is set against the supercell relaxed without it, which lies 0.49 eV under the undistorted crystal. The cell's net moment changed by −0.71 μB. A lone swap's energy in this crystal may be very different, so nothing here counts as a value. A learned potential (PET-OMat) gave DFT its first guess.", "The remaining notes are on the crystal's structure and ground state.", "The crystal lies 65 meV per atom above another structure of this formula, a measured one (COD 1525358) in space group Pm-3m."]}, "run_times": {"this_property": ["The learned potential PET-OMat, relaxations of a supercell with an antisite pair (64 atoms, 2 defect positions): 24 s on 16 vCPUs (AMD EPYC).", "r²SCAN relaxation in a fixed cell, 2 runs (64 atoms, 3×3×3 k-mesh, spin-polarised): 1.9 min (5 steps) and 2.4 min (9 steps) on 16 vCPUs (AMD EPYC).", "r²SCAN relaxation in a fixed cell (64 atoms, 3×3×3 k-mesh, spin-polarised, 6 steps): 3.8 min on 4 vCPUs (AMD EPYC 9R45).", "r²SCAN single point, 4 runs (spin-polarised): from 3 s (4 atoms, 432 k-points) to 10 min (64 atoms, 3×3×3 k-mesh) on 4 vCPUs, summing to 15 min.", "r²SCAN single point, 2 runs (64 atoms, 6×6×6 k-mesh, spin-polarised): 10 to 11 s each on one H100 GPU.", "r²SCAN single point (64 atoms, 6×6×6 k-mesh, spin-polarised): 4.1 min on 16 vCPUs (AMD EPYC).", "Together these used 3.6 vCPU-hours and 21 s of an H100.", "Its runs, timed or not, include those on the perfect crystal."]}}